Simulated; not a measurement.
{"title": "Dissociative adsorption, on bare Ta(110): SiHMe₃ dissociates at its bond to H", "sort": "dissociative adsorption", "process": "Steps of this sort occur in chemical vapour and atomic layer deposition. These molecules and this surface are one of many combinations that were calculated for comparison, and need not be a working process.", "equation": "SiHMe₃ → SiMe₃* + H*", "notation": "A star marks what is bound to the surface. Me is methyl.", "surface": "bare Ta(110)", "molecules": ["SiHMe₃, trimethylsilane"], "series": [{"series": "on several surfaces: SiHMe₃ dissociates at its bond to H", "what_changes": "the surface", "here": "bare Ta(110)"}, {"series": "on bare Ta(110): SiMe₃L dissociates at its bond to L", "what_changes": "the ligand L", "here": "H"}, {"series": "on bare Ta(110): a precursor of Si dissociates at its bond to H", "what_changes": "the rest of the precursor", "here": "SiHMe₃"}], "method": {"slab": "The slab was cut from the bulk crystal, with 4 atomic layers. The lowest 2 are held at the bulk's places. The cell has r²SCAN+rVV10's own lattice constants. For this record DFT relaxed all but the 32 held atoms of the slab's 64 (Ta₆₄), in a periodic cell of 11.41 by 11.41 Å at 109° (1.23 nm²) that is 27.5 Å high.", "dft": "Plane-wave PAW DFT in our DFT code, with a cutoff of 510 eV (around which the plane waves fade out), a 3×3 mesh of k-points shifted from Γ by 0.5 and 0.5 of a step, Gaussian smearing of 0.2 eV and a dipole correction. Each gas is one molecule in a box, at the same cutoff. Structures were converged on r²SCAN+rVV10's own forces, to 0.03 eV/Å unless a doubt says otherwise, by our optimiser, in which a learned potential only chooses the next point. Each energy is then a single point with a search for lower electronic states, magnetic ones included. The values in rev-vdW-DF2 and RPBE are such single points on r²SCAN+rVV10's structures, and not those methods' own minima or saddles. RPBE has no dispersion term, so can put a state that dispersion binds, as it does a large adsorbed molecule, far too high.", "search": "Paths were searched with the potential PET-MAD (PET-MAD-S 1.6, learned from r²SCAN without spin), with D3(BJ) added. From 4 choices of reacting atoms it relaxed 224 poses with the bonds half made, tried to climb from 42 of them to saddles, and drove the bonds from 20 other starts, and found 18 paths, repeats included. The choices were of these sorts: over one Ta atom; with the molecule's Si brought to a Ta atom bonded to ten Ta, and its H to a Ta atom bonded to ten Ta; with only the ligand brought to a Ta atom bonded to ten Ta. A second learned potential made 186 further searches for saddles and relaxed 200 poses of the adsorbed gas. One of the lowest paths was then tried in DFT. A lower path, or another reaction altogether, may exist. Any barrier between the gas and the path's start wasn't searched for in DFT.", "zero_point_terms": "They are harmonic, from the vibrations of 16 atoms at and around the reacting bonds, with all the others held. Each is for r²SCAN+rVV10's own states, and needn't suit a method whose value is between others."}, "known_errors": ["This sort of step missed our check against measurements. Against 10 barriers from the gas to the dissociation of H₂, CH₄ and NH₃ on elemental metals, derived from experiments, r²SCAN+rVV10 was off by 0.34 eV on average (55% of their mean size), and too low in 9. Of 24 differences over 0.3 eV between those cases, r²SCAN+rVV10 had the right sign in 24, and was off by 0.26 eV (35%) on average. Most of the references are for a rigid face, where ours relaxes. That of H₂ on Ru is on the way in from the gas, where ours is a later saddle. No precursor was checked.", "In 97 random steps of this kind, searched with one potential, a second search with twice the tries found a path more than 0.1 eV lower, or one with no barrier, in 16, where barriers averaged 0.9 eV. Three slower ones hadn't ended, and neither search can find a mechanism that wasn't among its routes.", "On our structures, mostly of non-metals, VASP's single points repeated 133 of r²SCAN+rVV10's barriers to 0.008 eV on average (1% of their mean size), and 159 reaction energies to 0.012 eV (1%). A finer k-mesh moved such values by under 0.01 eV on average (under 1%), and by 0.17 eV at most.", "Energies are electronic ones, extrapolated to no smearing, with no zero-point, thermal or entropy terms and no spin–orbit coupling. They hold for this slab and coverage, and the slab's size wasn't varied for this case."], "reacting_bonds": {"site_and_mechanism": "with the molecule's Si brought to a Ta atom bonded to ten Ta, and its H to a Ta atom bonded to ten Ta (as the search began, since a pair that it drew together doesn't meet on the path)", "bonds_to_break": ["Si65–H66"], "pairs_that_the_search_drew_together": ["Si65–Ta50", "H66–Ta61"]}, "outcome": "No barrier was found along this path. DFT followed it downhill to the reacted state. It starts 0.29 eV below the reactants apart, with the gas's nearest atom 3.6 Å from one of the surface's.", "values": [{"quantity": "barrier from the path's start to its end", "definition": "No saddle was found, in r²SCAN+rVV10. The other methods didn't test that.", "eV": {"r²SCAN+rVV10": 0.0}}, {"quantity": "reaction energy", "definition": "The energy of the path's end less that of the reactants apart. It's negative where the step releases energy. The product is the minimum in which this path ends, and may not be the lowest.", "eV": {"r²SCAN+rVV10": -2.35, "rev-vdW-DF2": -1.91, "RPBE": -0.9}, "agreement": "The slab's 2 methods with dispersion agree on the sign, and span 0.44 eV, or 19% of r²SCAN+rVV10's value. RPBE, without dispersion, has the same sign as r²SCAN+rVV10.", "zero_point_term_to_add_eV": {"r²SCAN+rVV10": -0.04}}, {"quantity": "reaction energy to the lowest product found", "definition": "The same equation's energy, to the lowest product of a separate search over sites and conformers, which a learned potential proposed and DFT relaxed. No path to that product was calculated. This case's series take this value. Its route or site, before it relaxed: with only the ligand brought to a Ta atom bonded to ten Ta. In it Si65 is bonded to C71, C75, C67, Ta51, Ta55 and Ta50; H66 is bonded to Ta62, Ta61 and Ta50.", "eV": {"r²SCAN+rVV10": -2.54, "rev-vdW-DF2": -2.03, "RPBE": -0.98}, "agreement": "The slab's 2 methods with dispersion agree on the sign, and span 0.51 eV, or 20% of r²SCAN+rVV10's value. RPBE, without dispersion, has the same sign as r²SCAN+rVV10."}], "states": {"about": "All of these are r²SCAN+rVV10's, unless a key names another method. An atom's number is its place in the cell, and a bonded neighbour is any atom within about 1.3 times the sum of the covalent radii, which at a saddle can be a mere contact. Energies count from the surface before the step, with any arriving gas far away. Where a molecule has no bound empty level, its LUMO is a state of its box. A d band's centre is taken from 10 eV below the Fermi level to 5 eV above. The dipole is the whole cell's, and is positive where its positive end is on top.", "in_order": [{"state": "the surface before the step", "is": "a minimum", "bonded_neighbours_Å": {"Ta50": "10 Ta at 2.78 to 3.30", "Ta61": "10 Ta at 2.78 to 3.30"}, "bader_charges_e": {"Ta50": -0.13, "Ta61": -0.13}, "work_function_eV": 4.98, "d_band_centres_from_the_fermi_level_eV": {"Ta50": 0.65, "Ta61": 0.65}, "dipole_e_Å": 0.04}, {"state": "the arriving gas", "is": "a molecule of SiC₃H₁₀", "lengths_Å": {"Si65–H66": 1.49}, "bonded_neighbours_Å": {"Si65": "H66 1.49, C71 1.87, C75 1.87, C67 1.87", "H66": "Si65 1.49"}, "bader_charges_e": {"Si65": 2.9, "H66": -0.72}, "homo_lumo_gap_eV": {"r²SCAN+rVV10": 7.37}}, {"state": "the path's start", "is": "no minimum, but the point from which DFT's free relaxation began, as the potential's search placed it", "energy_eV": -0.29, "lengths_Å": {"Si65–H66": 1.51, "Si65–Ta50": 4.66, "H66–Ta61": 3.56}}, {"state": "the path's end", "is": "a minimum", "energy_eV": -2.35, "lengths_Å": {"Si65–H66": 3.31, "Si65–Ta50": 2.93, "H66–Ta61": 3.8}, "bonded_neighbours_Å": {"Ta50": "H66 2.00, 10 Ta at 2.78 to 3.31, Si65 2.93", "Ta61": "H73 2.15, C71 2.62, 10 Ta at 2.81 to 3.40, Si65 2.82", "Si65": "C67 1.90, C75 1.90, C71 1.94, Ta62 2.78, Ta61 2.82, Ta50 2.93", "H66": "Ta50 2.00, Ta54 2.02, Ta49 2.02"}, "bader_charges_e": {"Ta50": 0.27, "Ta61": 0.21, "Si65": 1.69, "H66": -0.61, "sum over the atoms from the gas": -1.09}, "work_function_eV": 4.29, "dipole_e_Å": 0.51, "other_bonds_since_the_reactants": "Ta49–H66, Ta50–H66, Ta54–H66, Ta61–Si65, Ta61–C71, Ta61–H73 and Ta62–Si65 formed"}]}, "structures": {"about": "Positions in Å of the reacting groups and the atoms that hold them, with the vacuum along +z. The slab is periodic in its plane, so two bonded atoms may be printed a cell apart. The minima and saddles are r²SCAN+rVV10's.", "the path's start": "Ta49 3.81 5.37 12.88; Ta50 2.85 8.07 12.88; Ta54 5.71 8.07 12.88; Ta61 0.95 5.38 12.87; Ta62 -0.01 8.07 12.88; Si65 2.16 7.25 17.41; H66 1.90 6.68 16.05; C67 3.98 7.70 17.53; H68 4.61 6.82 17.37; H69 4.21 8.10 18.51; H70 4.25 8.45 16.78; C71 1.72 5.96 18.69; H72 2.32 5.06 18.57; H73 0.67 5.68 18.63; H74 1.90 6.35 19.70; C75 1.10 8.78 17.62; H76 0.03 8.53 17.56; H77 1.27 9.24 18.60; H78 1.31 9.52 16.85", "the path's end": "Ta49 3.90 5.36 12.89; Ta50 2.82 8.07 12.93; Ta54 5.71 8.04 12.90; Ta61 0.93 5.40 13.11; Ta62 0.00 8.08 12.90; Si65 1.23 7.22 15.24; H66 4.26 7.07 13.90; C67 2.70 7.83 16.27; H68 3.64 7.32 16.07; H69 2.43 7.64 17.32; H70 2.86 8.90 16.16; C71 1.18 5.34 15.72; H72 2.15 5.07 16.14; H73 0.91 4.48 15.05; H74 0.41 5.25 16.49; C75 -0.25 7.99 16.17; H76 -1.22 7.62 15.84; H77 -0.12 7.72 17.23; H78 -0.25 9.08 16.10"}, "run_times": ["search for the step's paths with the learned potential PET-MAD and D3(BJ) (78 atoms): 1,940 s on 16 vCPUs (AMD EPYC).", "first guesses at the step's saddles with the learned potential PET-MAD and D3(BJ) (78 atoms): 230 s on 16 vCPUs (Intel Xeon).", "searches for saddles and their ends with a learned potential, and not DFT, 3 runs (78 atoms): 25 to 128 s each on one shared H100.", "turning groups about their bonds, with no energies: 3 s on 4 vCPUs (AMD EPYC).", "relaxations with a learned potential, and not DFT, 2 runs (78 atoms): 22 to 31 s each on one shared H100.", "checks of the proposed structures with the learned potential PET-MAD and D3(BJ), 2 runs (78 atoms): 22 to 64 s each on 8 vCPUs (AMD EPYC, Intel Xeon).", "r²SCAN+rVV10 relaxation in our DFT code, with the learned potential PET-MAD choosing the steps, 8 runs (64 to 78 atoms): 255 to 3,104 s each on 16 vCPUs (AMD EPYC, Intel Xeon).", "r²SCAN+rVV10 single point in our DFT code, with a search for lower electronic states, 9 runs (64 to 78 atoms): 1,768 to 6,220 s each on 16 vCPUs (AMD EPYC, AMD EPYC 9755, Intel Xeon, Intel Xeon Platinum 8259CL).", "r²SCAN+rVV10 relaxation of a molecule in our DFT code, with the learned potential PET-MAD choosing the steps (14 atoms): 23 s on 8 vCPUs (AMD EPYC).", "r²SCAN+rVV10 single point of a molecule in our DFT code, with a search for lower electronic states (14 atoms): 24 s on 8 vCPUs (AMD EPYC).", "r²SCAN+rVV10 search for saddles and their ends in our DFT code, with the learned potential PET-MAD choosing the steps (78 atoms): 2,417 s on 16 vCPUs (AMD EPYC).", "a run of our DFT code that needed more memory, 2 runs (78 atoms): 1,466 to 1,559 s each on 16 vCPUs (AMD EPYC 9755, Intel Xeon 6975P-C).", "r²SCAN+rVV10 single point in our DFT code, with a search for lower electronic states (78 atoms): 975 s on 32 vCPUs (AMD EPYC).", "search for the lowest product with the learned potential PET-MAD and D3(BJ) (78 atoms): 266 s on 16 vCPUs (AMD EPYC).", "rev-vdW-DF2 single point in our DFT code, with a search for lower electronic states (78 atoms): 896 s on 32 vCPUs (Intel Xeon).", "RPBE single point in our DFT code, with a search for lower electronic states, 3 runs (64 to 78 atoms): 977 to 1,363 s each on 16 vCPUs (AMD EPYC, AMD EPYC 9755, Intel Xeon).", "rev-vdW-DF2 single point of a molecule in our DFT code, with a search for lower electronic states (14 atoms): 39 s on 8 vCPUs (Intel Xeon).", "RPBE single point of a molecule in our DFT code, with a search for lower electronic states (14 atoms): 25 s on 8 vCPUs (Intel Xeon).", "rev-vdW-DF2 single point in our DFT code, with a search for lower electronic states, 2 runs (64 to 78 atoms): 1,139 to 1,535 s each on 16 vCPUs (AMD EPYC, Intel Xeon 6975P-C).", "r²SCAN+rVV10 force constants by finite differences in our DFT code, 2 runs (64 to 78 atoms): 2,666 to 6,678 s each on 16 vCPUs (AMD EPYC, Intel Xeon Platinum 8259CL).", "r²SCAN+rVV10 force constants by finite differences in our DFT code (14 atoms): 461 s on 8 vCPUs (Intel Xeon)."]}